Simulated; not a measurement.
{"formula": "SnTa2O6", "space_group": "C2/c", "property": "infrared spectrum", "method": {"name": "r²SCAN, from the harmonic vibrations at Γ and the Born charges", "program": "dft", "known_error": "In our tests of r²SCAN on 200 measured infrared and Raman lines of 41 crystals, half of the frequencies were within 1.6% and nine in ten within 7%, soft ones worst, but no intensity was compared with a measurement."}, "notes": ["By symmetry, the optical modes are 13Ag + 14Bg, seen in Raman spectra alone; and 12Au + 12Bu, seen in infrared spectra alone.", "The lines are at their harmonic, transverse frequencies. Stability away from Γ wasn't calculated. Only some are described one by one, mostly the strongest. Intensities are areas, averaged over directions and for a mole of the formula as it's written. A relative one has the largest as 100, and is null where symmetry forbids the line. Brackets give the direction of the field that is absorbed. Only the main shares of the kinetic energy are given. A line with no motion named may still stretch bonds.", "The values leave out spin–orbit coupling.", "The remaining notes are on the crystal's structure and ground state.", "The gap in r²SCAN is typically 20 to 30% too narrow, by our tests."], "structure": {"cell": {"a": 17.264, "b": 4.87, "c": 5.556, "beta": 91.38}, "sites": [["Sn", "4e", 0, 0.2289, 0.25], ["Ta", "8f", 0.1699, 0.2434, 0.6635], ["O", "8f", 0.073, 0.08, 0.5945], ["O", "8f", 0.1442, 0.4594, 0.9279], ["O", "8f", 0.2188, 0.062, 0.3515]], "relaxed_in": "r²SCAN", "starting_structure": "a calculated one from the Materials Project"}, "values": {"infrared_active_lines": 24, "strongest_line_cm-1": 511, "its_intensity_km_per_mol": 2325, "total_intensity_km_per_mol": 15302, "highest_polar_longitudinal_frequency_cm-1": 922, "lines": [{"frequency_cm-1": 56, "symmetry": "Bu (⊥ b)", "relative_intensity": 15, "raman_active": false, "kinetic_energy": "Sn 77%"}, {"frequency_cm-1": 101, "symmetry": "Bu (⊥ b)", "relative_intensity": 52, "raman_active": false, "kinetic_energy": "Sn 52%, O 38%"}, {"frequency_cm-1": 203, "symmetry": "Au (∥ b)", "relative_intensity": 64, "raman_active": false, "kinetic_energy": "O 71%, Ta 28%"}, {"frequency_cm-1": 236, "symmetry": "Au (∥ b)", "relative_intensity": 40, "raman_active": false, "kinetic_energy": "Ta 62%, O 36%"}, {"frequency_cm-1": 236, "symmetry": "Bu (⊥ b)", "relative_intensity": 50, "raman_active": false, "kinetic_energy": "O 84%"}, {"frequency_cm-1": 343, "symmetry": "Bu (⊥ b)", "relative_intensity": 46, "raman_active": false, "kinetic_energy": "O 72%, Ta 24%"}, {"frequency_cm-1": 466, "symmetry": "Au (∥ b)", "relative_intensity": 59, "raman_active": false, "kinetic_energy": "O 99%", "motion": "stretches Ta–O"}, {"frequency_cm-1": 511, "symmetry": "Bu (⊥ b)", "relative_intensity": 100, "raman_active": false, "kinetic_energy": "O 94%", "motion": "stretches Ta–O"}, {"frequency_cm-1": 672, "symmetry": "Bu (⊥ b)", "relative_intensity": 75, "raman_active": false, "kinetic_energy": "O 97%", "motion": "stretches Ta–O"}, {"frequency_cm-1": 918, "symmetry": "Bg", "relative_intensity": null, "raman_active": true, "kinetic_energy": "O 99%", "motion": "stretches Ta–O"}], "all_absorbing_lines_cm-1": [56, 101, 108, 137, 179, 203, 215, 236, 236, 256, 296, 300, 311, 343, 415, 437, 463, 466, 474, 511, 631, 672, 738, 891], "their_relative_intensities": [15, 52, 0, 1, 20, 64, 28, 40, 50, 17, 3, 2, 0, 46, 0, 2, 19, 59, 10, 100, 33, 75, 8, 12]}, "ground_state": {"method": "r²SCAN", "program": "dft", "energy_above_hull_meV_per_atom": 0, "magnetic_order": "none"}, "notes_on_the_results": {"notes": ["The Born charges, as means over directions and each element's atoms, are 3.47 for Sn, 7.25 for Ta and −2.99 for O.", "The remaining notes are on the crystal's structure and ground state.", "The crystal's relaxation began in space group Cc with 18 atoms in the primitive cell, and ended within 0.03 Å of the higher symmetry of space group C2/c."]}, "run_times": {"this_property": ["r²SCAN DFPT Γ-point phonons, permittivity and Born charges with their ground state (18 atoms, 72 k-points, 576-point k-mesh for the field's response in a reduced basis): 39 min on 16 vCPUs (Intel Xeon)."]}}